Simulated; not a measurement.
{"material": "Pb(111) on Si-ended RuSi(111) (caesium chloride structure)", "family": "metal films on silicides and a germanide", "design": {"metal": "Pb(111)", "substrate": "RuSi(111):Si"}, "interface": "Pb(111) on Si-ended RuSi(111) (caesium chloride structure)", "metal_structure": "fcc", "model": "A clean film on a clean face, at 0 K. It is strained to a common cell with at least six of its atoms to a layer, and never to a smaller one or a multiple of that, even where the two lattices match, so it usually meets the face at many different sites. The work of adhesion is the work to part them, or twice the metal's surface energy if that is less. The contact angle follows from it by the Young–Dupré equation.", "method": "r²SCAN+rVV10 with PAW at 450 eV, in the DFT code. The learned potential PET-MAD searched for the face's reconstruction and the film's placing, and DFT relaxed the lowest that it found, with the ceramic's lower half held and the film's outer layers rigid. There is no dipole correction. Each material's crystal and surface energy, and an insulator's band edges, were calculated once beforehand, and aren't among this design's timed runs.", "check_against_measurements": {"summary": "No measurement of wetting was found for these crystals, so the values are unchecked. On insulating oxides and halides, the same method's changes were 0.73 J/m² off, against 0.84 for predicting none.", "properties": {}}, "known_limit": "The work to part is the strained film's, while the metal's surface energy is the unstrained one. The contact angle, the cap on the work of adhesion and any interface energy therefore mix the two, and may be biased where the strain changes the film's area by over 5%, as it does in this cell. The size of that bias wasn't calculated.", "warnings": ["This face's ending names its highest atoms, or an ionic crystal's highest cation, which needn't make up its whole outer plane."], "caution": "Some of these results are doubtful; see the notes after them.", "work_of_adhesion_J_per_m2": 0.93, "work_to_part_J_per_m2": 1.27, "work_to_part_before_sides_relax_J_per_m2": 1.57, "work_to_part_by_PET_MAD_J_per_m2": 1.0, "given_back_as_sides_relax_J_per_m2": {"film": 0.28, "ceramic": 0.02}, "contact_angle_degrees": 0, "metal_surface_energy_J_per_m2": 0.47, "ceramic_surface_energy_mean_of_both_faces_J_per_m2": 2.55, "first_layer_above_highest_ceramic_atom_angstrom": 2.28, "first_layer_to_nearest_ceramic_atom": {"Pb–Ru": {"least_angstrom": 2.93, "mean_angstrom": 3.33, "film_atoms": 9, "film_atoms_near_the_least": 6, "near_means_within_angstrom": 0.35}, "Pb–Si": {"least_angstrom": 2.82, "mean_angstrom": 2.94, "film_atoms": 9, "film_atoms_near_the_least": 9, "near_means_within_angstrom": 0.35}}, "in_the_top_angstrom_of_a_cell_of_the_bare_face": "1 Si and 1 Ru", "area_angstrom2": 102.5, "film_principal_strains": [0.0354, 0.0354], "angle_as_laid_between_film_shortest_in_plane_bond_and_face_shortest_repeat_degrees": 19.1, "k_mesh": [3, 3, 1], "crystals": ["RuSi is indexed in Pm-3m, with a = 2.908 Å, as DFT relaxed it. It started from the Materials Project's entry mp-381, which PET-MAD relaxed first."], "structure_relaxed_by_PET_MAD": {"cell_angstrom": [[-10.282, 3.562, 0.0], [-8.225, -7.123, 0.0], [0.0, 0.0, 29.244]], "elements": ["Ru", "Ru", "Ru", "Ru", "Ru", "Ru", "Ru", "Si", "Si", "Si", "Si", "Si", "Si", "Si", "Ru", "Ru", "Ru", "Ru", "Ru", "Ru", "Ru", "Si", "Si", "Si", "Si", "Si", "Si", "Si", "Ru", "Ru", "Ru", "Ru", "Ru", "Ru", "Ru", "Si", "Si", "Si", "Si", "Si", "Si", "Si", "Ru", "Ru", "Ru", "Ru", "Ru", "Ru", "Ru", "Si", "Si", "Si", "Si", "Si", "Si", "Si", "Ru", "Ru", "Ru", "Ru", "Ru", "Ru", "Ru", "Si", "Si", "Si", "Si", "Si", "Si", "Si", "Pb", "Pb", "Pb", "Pb", "Pb", "Pb", "Pb", "Pb", "Pb", "Pb", "Pb", "Pb", "Pb", "Pb", "Pb", "Pb", "Pb", "Pb", "Pb", "Pb", "Pb", "Pb", "Pb", "Pb", "Pb", "Pb", "Pb", "Pb", "Pb", "Pb", "Pb", "Pb", "Pb", "Pb", "Pb", "Pb"], "positions_angstrom": [[-10.282, -1.187, 5.5], [-8.226, 2.374, 5.5], [-6.169, -1.187, 5.5], [-12.338, -4.749, 5.5], [-2.056, -1.187, 5.5], [-8.226, -4.749, 5.5], [-14.395, -1.187, 5.5], [-14.395, -3.562, 6.13], [-12.338, -0.0, 6.13], [-10.282, -3.562, 6.13], [-8.226, -0.0, 6.13], [-6.169, -3.562, 6.13], [-4.113, -0.0, 6.13], [-0.0, -0.0, 6.13], [-12.338, -2.374, 7.111], [-10.282, 1.187, 7.111], [-8.225, -2.374, 7.111], [-6.169, 1.187, 7.111], [-4.113, -2.374, 7.111], [-10.282, -5.936, 7.111], [-16.451, -2.374, 7.111], [-10.282, -1.187, 7.823], [-8.225, 2.374, 7.823], [-6.169, -1.187, 7.823], [-12.338, -4.749, 7.823], [-2.056, -1.187, 7.823], [-8.225, -4.749, 7.823], [-14.394, -1.187, 7.823], [-14.394, -3.562, 8.686], [-12.338, 0.0, 8.686], [-10.282, -3.562, 8.686], [-8.225, -0.0, 8.686], [-6.169, -3.562, 8.686], [-4.113, -0.0, 8.686], [0.0, 0.0, 8.686], [-12.336, -2.374, 9.509], [-10.282, 1.189, 9.497], [-8.229, -2.376, 9.497], [-6.169, 1.185, 9.497], [-4.117, -2.372, 9.507], [-10.283, -5.937, 9.518], [-16.454, -2.379, 9.507], [-10.283, -1.188, 10.333], [-8.225, 2.372, 10.334], [-6.171, -1.19, 10.333], [-12.347, -4.741, 10.33], [-2.062, -1.2, 10.328], [-8.216, -4.75, 10.329], [-14.396, -1.189, 10.33], [-14.382, -3.566, 11.269], [-12.344, 0.01, 11.268], [-10.291, -3.57, 11.317], [-8.226, -0.002, 11.258], [-6.18, -3.574, 11.27], [-4.108, -0.005, 11.312], [-8.228, -7.116, 11.315], [-12.339, -2.363, 12.006], [-10.28, 1.184, 11.986], [-8.232, -2.374, 11.986], [-6.175, 1.181, 11.987], [-4.129, -2.381, 12.004], [-10.286, -5.941, 11.973], [-16.446, -2.385, 12.004], [-10.275, -1.166, 12.764], [-8.214, 2.358, 12.766], [-6.198, -1.189, 12.764], [-12.368, -4.756, 12.76], [-2.04, -1.222, 12.755], [-8.22, -4.724, 12.76], [-14.402, -1.186, 12.751], [-18.621, -2.077, 15.431], [-15.34, 0.692, 14.912], [-21.304, -4.103, 15.378], [-15.522, -2.928, 14.903], [-12.33, -1.22, 14.898], [-18.213, -5.806, 14.926], [-21.766, -0.747, 15.412], [-18.742, 1.399, 14.926], [-24.714, -2.668, 14.926], [-20.563, -2.3, 18.196], [-17.754, -0.016, 18.071], [-23.401, -4.687, 18.098], [-17.072, -3.62, 18.101], [-14.374, -1.138, 18.056], [-19.96, -5.868, 18.055], [-23.946, -1.056, 18.058], [-21.175, 1.366, 18.102], [-26.715, -3.513, 18.008], [-22.612, -2.696, 20.883], [-19.87, -0.321, 20.883], [-17.128, 2.054, 20.883], [-19.185, -3.883, 20.883], [-16.443, -1.508, 20.883], [-13.701, 0.866, 20.883], [-15.758, -5.07, 20.883], [-13.016, -2.696, 20.883], [-10.274, -0.321, 20.883], [-18.499, -1.904, 23.744], [-15.758, 0.47, 23.744], [-21.241, -4.278, 23.744], [-15.072, -3.091, 23.744], [-12.33, -0.717, 23.744], [-17.814, -5.466, 23.744], [-21.927, -0.717, 23.744], [-19.185, 1.658, 23.744], [-24.668, -3.091, 23.744]]}, "structure_relaxed_by_DFT": {"cell_angstrom": [[-10.282, 3.562, 0.0], [-8.225, -7.123, 0.0], [0.0, 0.0, 29.244]], "elements": ["Ru", "Ru", "Ru", "Ru", "Ru", "Ru", "Ru", "Si", "Si", "Si", "Si", "Si", "Si", "Si", "Ru", "Ru", "Ru", "Ru", "Ru", "Ru", "Ru", "Si", "Si", "Si", "Si", "Si", "Si", "Si", "Ru", "Ru", "Ru", "Ru", "Ru", "Ru", "Ru", "Si", "Si", "Si", "Si", "Si", "Si", "Si", "Ru", "Ru", "Ru", "Ru", "Ru", "Ru", "Ru", "Si", "Si", "Si", "Si", "Si", "Si", "Si", "Ru", "Ru", "Ru", "Ru", "Ru", "Ru", "Ru", "Si", "Si", "Si", "Si", "Si", "Si", "Si", "Pb", "Pb", "Pb", "Pb", "Pb", "Pb", "Pb", "Pb", "Pb", "Pb", "Pb", "Pb", "Pb", "Pb", "Pb", "Pb", "Pb", "Pb", "Pb", "Pb", "Pb", "Pb", "Pb", "Pb", "Pb", "Pb", "Pb", "Pb", "Pb", "Pb", "Pb", "Pb", "Pb", "Pb", "Pb", "Pb"], "positions_angstrom": [[-10.282, -1.187, 5.5], [-8.226, 2.374, 5.5], [-6.169, -1.187, 5.5], [-12.338, -4.749, 5.5], [-2.056, -1.187, 5.5], [-8.226, -4.749, 5.5], [-14.395, -1.187, 5.5], [-14.395, -3.562, 6.13], [-12.338, -0.0, 6.13], [-10.282, -3.562, 6.13], [-8.226, -0.0, 6.13], [-6.169, -3.562, 6.13], [-4.113, -0.0, 6.13], [-0.0, -0.0, 6.13], [-12.338, -2.374, 7.111], [-10.282, 1.187, 7.111], [-8.225, -2.374, 7.111], [-6.169, 1.187, 7.111], [-4.113, -2.374, 7.111], [-10.282, -5.936, 7.111], [-16.451, -2.374, 7.111], [-10.282, -1.187, 7.823], [-8.225, 2.374, 7.823], [-6.169, -1.187, 7.823], [-12.338, -4.749, 7.823], [-2.056, -1.187, 7.823], [-8.225, -4.749, 7.823], [-14.394, -1.187, 7.823], [-14.394, -3.562, 8.686], [-12.338, 0.0, 8.686], [-10.282, -3.562, 8.686], [-8.225, 0.0, 8.686], [-6.169, -3.562, 8.686], [-4.113, 0.0, 8.686], [0.0, 0.0, 8.686], [-12.338, -2.374, 9.492], [-10.282, 1.19, 9.484], [-8.228, -2.376, 9.484], [-6.167, 1.186, 9.484], [-4.113, -2.374, 9.49], [-10.282, -5.936, 9.494], [-16.451, -2.375, 9.491], [-10.288, -1.185, 10.335], [-8.22, 2.378, 10.336], [-6.169, -1.194, 10.335], [-12.339, -4.742, 10.32], [-2.061, -1.191, 10.319], [-8.22, -4.751, 10.319], [-14.394, -1.188, 10.336], [-14.387, -3.563, 11.237], [-12.34, 0.008, 11.235], [-10.288, -3.564, 11.263], [-8.225, 0.001, 11.213], [-6.176, -3.566, 11.237], [-4.107, -0.002, 11.262], [-8.225, -7.117, 11.263], [-12.338, -2.378, 11.963], [-10.282, 1.199, 11.946], [-8.236, -2.38, 11.948], [-6.16, 1.182, 11.947], [-4.11, -2.372, 11.959], [-10.282, -5.936, 11.94], [-16.456, -2.372, 11.961], [-10.274, -1.169, 12.789], [-8.217, 2.362, 12.79], [-6.186, -1.184, 12.788], [-12.367, -4.753, 12.757], [-2.042, -1.215, 12.757], [-8.213, -4.723, 12.756], [-14.397, -1.183, 12.774], [-18.714, -1.844, 15.482], [-15.107, 0.801, 14.884], [-21.07, -4.16, 15.457], [-15.738, -2.788, 14.879], [-12.335, -1.507, 14.886], [-18.227, -6.086, 14.864], [-21.893, -0.97, 15.467], [-18.515, 1.544, 14.865], [-24.937, -2.53, 14.864], [-20.559, -2.312, 18.219], [-17.81, 0.066, 18.111], [-23.327, -4.669, 18.113], [-17.126, -3.528, 18.111], [-14.382, -1.119, 18.152], [-19.872, -5.876, 18.106], [-23.987, -1.118, 18.114], [-21.216, 1.276, 18.109], [-26.727, -3.498, 18.215], [-22.612, -2.703, 20.821], [-19.87, -0.329, 20.821], [-17.128, 2.046, 20.821], [-19.184, -3.89, 20.821], [-16.443, -1.516, 20.821], [-13.701, 0.859, 20.821], [-15.757, -5.078, 20.821], [-13.015, -2.703, 20.821], [-10.274, -0.329, 20.821], [-18.499, -1.912, 23.681], [-15.757, 0.463, 23.681], [-21.241, -4.286, 23.681], [-15.072, -3.099, 23.681], [-12.33, -0.724, 23.681], [-17.814, -5.473, 23.681], [-21.926, -0.724, 23.681], [-19.184, 1.65, 23.681], [-24.668, -3.099, 23.681]]}, "work_of_adhesion_is_capped": "The calculated work to part is larger than the metal's own work of cohesion, so the work of adhesion is the latter. The work to part is the interface's, and a margin of under about 0.1 J/m² doesn't settle which would break first.", "notes_on_the_results": {"warnings": ["The first layer's atoms have moved sideways against one another by 0.6 Å in rms, so that layer has turned or rearranged under the rest of the film, and the results are for that structure. In PET-MAD this placing takes 1.00 J/m² to part, against a median of 1.00 for all 16."]}, "run_times": ["search of a film's placings with PET-MAD (106 atoms): 50 s on 16 vCPUs (AMD EPYC).", "r²SCAN+rVV10 relaxation of a slab, 5 runs (36 to 106 atoms): 32 to 293 s each on 16 vCPUs (AMD EPYC, Intel Xeon)."]}